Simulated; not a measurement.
{"formula": "TaAs2", "space_group": "C2/m", "property": "a calculation that gave no result", "of": {"calculation": "a search for hops in a learned potential", "settings": {"ion": "As", "by": "vacancy"}}, "method": {"name": "a search for hops in a learned potential, for the crystal as relaxed in r²SCAN", "program": "UPET 0.3.1, and the DFT code"}, "structure": {"cell": {"a": 9.365, "b": 3.417, "c": 7.799, "beta": 119.76}, "sites": [["Ta", "4i", 0.1574, 0, 0.1962], ["As", "4i", 0.1399, 0, 0.5279], ["As", "4i", 0.4055, 0, 0.1058]], "relaxed_in": "r²SCAN", "starting_structure": "a calculated one from the Materials Project"}, "ground_state": {"method": "r²SCAN", "program": "dft", "energy_above_hull_meV_per_atom": 0, "magnetic_order": "none"}, "notes_on_the_results": {"notes": ["No barrier is given for As by vacancies in all three directions, since the lowest path that was found between As's own sites needs a hop of 3.38 Å, while Ta's lie 2.66 Å from them, so that a cycle of jumps through those, which isn't tried, may be lower. So DFT had no sound path to calculate. The search ran in the learned potential PET-MAD, in a supercell of 48 atoms that repeats every 9.4 Å, with the crystal's lattice held. The vacancy and its saddles were then relaxed again in a cell of 288 atoms (16.6 Å), whose energies are given. The vacancy is lowest at As1. It is 0.30 eV higher at As2. Energies are counted from the vacancy's lowest form. The vacancy's lowest hops are one from As1 to As1, of 2.43 Å in the ac plane, with its saddle at 0.71 eV; one from As2 to As2, of 2.96 Å along [1 0 −1], at 1.06 eV; one from As1 to As1, of 2.87 Å, at 1.09 eV (0.84 in the smaller cell); one from As2 to As2, of 3.06 Å, at 1.85 eV; one from As1 to As2, of 3.38 Å, at 1.96 eV. Of 12 candidate hops, 8 were followed to a saddle. The search dropped 1 of the 12 beforehand, for lying over about 5 eV halfway or for sliding to another resting place. As the potential relaxes them, without DFT, the hops that it followed to a saddle cross the crystal in all three directions at 1.96 eV, which fails a check and may be far off. That figure doesn't count as a value. Every barrier, place, length and energy here, but the perfect crystal's, comes from structures that the learned potential relaxed and DFT didn't. The potential's own figures are also in doubt, since the top of a hop that may decide the barrier changes from 0.84 to 1.09 eV between supercells of 48 and 288 atoms. Within one search, any second potential only recalculates the energies, with no atom moved, and its figures aren't given here."]}, "run_times": {"this_calculation": ["The learned potential PET-MAD, relaxations and nudged elastic bands for a vacancy's hops, then single points of the smaller cell in PET-OMat (47 atoms, at least 8 paths, minima and saddles relaxed again with 287 atoms): 3.9 min on 16 vCPUs (AMD EPYC)."]}}